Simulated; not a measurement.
{"formula": "Nb2Co2AlSb", "space_group": "I-42d", "property": "lattice thermal conductivity", "of": {"temperature_K": 300}, "method": {"name": "the phonons' Boltzmann equation with three-phonon, four-phonon and isotope scattering, and wave-like tunnelling between branches, on forces from r²SCAN", "program": "The DFT code, phono3py 4.13 and FourPhonon 1.3, with our own scripts for the force constants", "known_error": "In our test of r²SCAN near 300 K on 44 crystals that are bonded in three dimensions, it lay typically 13% above single crystals' measured values and 50% above polycrystals', and one in ten was off by a factor of 2."}, "notes": ["The conductivity is a mean over directions, for the perfect lattice as it is at 0 K, whether or not that survives to this temperature.", "The force constants were fitted to the forces in 118 randomly displaced supercells, with Born charges found by perturbation theory with r²SCAN.", "The strongest bonds set the cubic forces' share, which says little of a loosely held atom.", "The carriers' medians are weighted by the heat that each mode carries, and that of the free path needn't be the product of the other two. These medians follow whichever modes still carry the heat, so more scattering can raise them.", "Branches are counted from the lowest at each wavevector.", "The phonons' mesh has 810 wavevectors, and a listed mode's share of the heat is that of all its equivalent wavevectors together. The modes nearest Γ also stand for the longer waves that the mesh misses, so their shares, and those of the lowest frequencies, depend on the mesh.", "Tunnelling between branches is in the conductivity, and is left out of the shares of the heat and of the medians.", "The crystal is taken as perfectly ordered, and any mixing of its elements on one kind of site, as in a solid solution, would usually lower the conductivity, and greatly if their masses differ widely.", "Wavevectors q are in the reciprocal axes of the conventional cell.", "The values leave out spin–orbit coupling.", "The remaining notes are on the crystal's structure and ground state.", "r²SCAN puts the magnetic metals Cr, Fe and Co too low in energy beside many of their compounds, so one that has been made can seem unstable, most of all where that element is among its competing phases.", "In an intermetallic compound, boride, carbide or silicide of a transition metal, the gap in r²SCAN can be too wide as well as too narrow."], "structure": {"cell": {"a": 5.827, "c": 11.654}, "sites": [["Nb", "8c", 0, 0, 0.2434], ["Co", "8d", 0.2448, 0.25, 0.125], ["Al", "4a", 0, 0, 0], ["Sb", "4b", 0, 0, 0.5]], "relaxed_in": "r²SCAN", "starting_structure": "a calculated one from the Open Quantum Materials Database"}, "values": {"conductivity_W_per_m_K": 17, "conductivity_by_axis_W_per_m_K": {"a": 17, "b": 17, "c": 15}, "isotopically_pure_conductivity_W_per_m_K": 17, "conductivity_in_100_nm_grains_W_per_m_K": 9.4, "conductivity_by_axis_within_one_100_nm_grain_W_per_m_K": {"a": 9.9, "b": 9.9, "c": 8.4}, "frequency_below_which_heat_is_carried_in_100_nm_grains_cm-1": {"50%": 106, "90%": 193}, "percent_of_heat_by_the_lowest_three_branches_in_100_nm_grains": 57, "lattice_thermal_diffusivity_mm2_per_s": 7.3, "isochoric_heat_capacity_MJ_per_m3_K": 2.27, "heat_carriers": {"median_free_path_nm": 68, "median_speed_km_per_s": 3.3, "median_lifetime_ps": 18, "percent_of_heat_capacity_that_carries_half_the_heat": 1.6}, "frequency_below_which_heat_is_carried_cm-1": {"50%": 83, "90%": 174}, "percent_of_heat_by_frequency_cm-1": {"0 to 40": 15, "40 to 60": 18, "60 to 80": 13, "80 to 100": 17, "100 to 120": 9, "120 to 140": 7, "140 to 160": 7, "160 to 180": 6, "180 to 200": 4, "over 200": 5}, "percent_of_heat_by_branch": {"1": 21, "2": 26, "3": 25, "4": 2, "5": 3, "6": 2, "7 to 36": 21}, "modes_that_carry_the_most_heat": [{"branch": 3, "at": "q = (1/9, 0, 1/5)", "equivalent_wavevectors": 8, "frequency_cm-1": 53, "speed_km_per_s": 6.0, "lifetime_ps": 51, "percent_of_heat": 3.7}, {"branch": 3, "at": "q = (1/9, 0, 0)", "equivalent_wavevectors": 4, "frequency_cm-1": 41, "speed_km_per_s": 6.4, "lifetime_ps": 72, "percent_of_heat": 3.6}, {"branch": 3, "at": "q = (1/9, 1/9, 1/5)", "equivalent_wavevectors": 8, "frequency_cm-1": 64, "speed_km_per_s": 5.8, "lifetime_ps": 33, "percent_of_heat": 2.0}, {"branch": 2, "at": "q = (1/9, 0, 0)", "equivalent_wavevectors": 4, "frequency_cm-1": 21, "speed_km_per_s": 3.3, "lifetime_ps": 140, "percent_of_heat": 1.9}, {"branch": 3, "at": "q = (0, 0, 1/5)", "equivalent_wavevectors": 2, "frequency_cm-1": 37, "speed_km_per_s": 6.4, "lifetime_ps": 87, "percent_of_heat": 1.9}, {"branch": 1, "at": "q = (1/9, 0, 1/5)", "equivalent_wavevectors": 8, "frequency_cm-1": 29, "speed_km_per_s": 3.3, "lifetime_ps": 81, "percent_of_heat": 1.8}, {"branch": 2, "at": "q = (1/9, 0, 1/5)", "equivalent_wavevectors": 8, "frequency_cm-1": 33, "speed_km_per_s": 3.8, "lifetime_ps": 60, "percent_of_heat": 1.7}, {"branch": 3, "at": "q = (1/9, 1/9, 0)", "equivalent_wavevectors": 4, "frequency_cm-1": 56, "speed_km_per_s": 6.0, "lifetime_ps": 45, "percent_of_heat": 1.7}], "heat_capacity_weighted_anharmonic_linewidth_percent_of_frequency": 0.5, "cubic_forces_at_classical_thermal_displacements_percent_of_harmonic": 11, "four_phonon_percent_of_heat_carrying_phonons_scattering": 2, "tunnelling_percent_of_conductivity": 2}, "ground_state": {"method": "r²SCAN", "program": "dft", "energy_above_hull_meV_per_atom": 40, "magnetic_order": "none"}, "notes_on_the_results": {"notes": ["The conductivity would be 2% higher without four-phonon scattering, and unchanged in the relaxation-time approximation.", "Our own correction for the longest sound waves, which phono3py's mesh samples poorly, gives 10% of the conductivity.", "The grains' walls are taken to scatter every phonon. The conductivity in grains includes 0.33 W/(m K) of tunnelling, which was calculated again with the walls' scattering added to the modes' widths. The values by axis within one grain include tunnelling.", "By the fitted force constants, the lowest optical mode at Γ is 113 cm⁻¹, moving the atoms mostly along c, with 52% of its kinetic energy on Sb and 42% on Nb; and the lowest mode of the waves that double the cell, at the zone-boundary point q = (0, 0, 1), is 85 cm⁻¹, moving the atoms mostly perpendicular to c, with 46% of its kinetic energy on Sb, 34% on Nb and 18% on Co. A mode can be low because its atoms are heavy, so these shares needn't show which atom is held most loosely.", "A separate calculation of its harmonic spectrum, by frozen waves, found no imaginary mode at its own wavevectors."]}, "run_times": {"this_property": ["Drawing of randomly displaced supercells: 2 s on 4 vCPUs (AMD EPYC).", "r²SCAN single point, 98 runs: from 10 s (48 atoms, 2×2×2 k-mesh) to 35 s (60 atoms, 16 k-points) on 16 vCPUs, summing to 34 min.", "r²SCAN single point, 24 runs (36 atoms): from 29 s (9 k-points) to 41 s (12 k-points) on 4 vCPUs (AMD EPYC), summing to 14 min.", "r²SCAN DFPT permittivity and Born charges with their ground state (12 atoms, 147 k-points, further k-points of its own for the field's response): 47 s on 16 vCPUs (AMD EPYC).", "phono3py and FourPhonon, phonon Boltzmann transport with three-phonon scattering and randomly sampled four-phonon processes, after a fit of force constants to given forces (12 atoms, 810 three-phonon q-points): 5.3 min on 16 vCPUs (AMD EPYC).", "Together these used 12 vCPU-hours."]}}